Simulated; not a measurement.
{"series": "O K edges: oxygen vacancies in amorphous In–Ga–Zn oxide (In:Ga:Zn = 3:1:2)", "what_changes": "the site", "about": "These values are gathered from the members' own records, and the series may have further members that aren't given here. A pair of members is compared in the methods that have both. The methods disagree on it if two put it in opposite orders, each by more than any stated margin, and it's otherwise too close to tell if one is within that margin. Signs are counted likewise. A percentage is null where the mean size is within the margin. Agreement between methods doesn't show that they're right.", "quantities": [{"quantity": "the edge of the most changed O within 4 Å at charge 0, in eV", "methods_and_checks": ["Plane-wave PAW DFT in VASP 6.6.1, with the potentials In_d, Ga_d_GW, Zn, O and H, at 450 eV, in a periodic amorphous cell of about 72 metal atoms, made self-consistent at the one k-point (¼, ¼, ¼). Each run begins with a rough one in PBEsol, which in a charged cell gives a BRMIX warning, as it starts from neutral atoms. Every run is a single point at a structure that r²SCAN relaxed in our DFT code, in a cell that a learned potential had quenched. A defect's structure is a minimum from a search about one site. It needn't be the lowest there, nor its charge the stable one. The cell has one defect for about 100 O, and a uniform background cancels any charge. Its O are matched to the perfect film's by the least movement, which also names any vacant site, and a distance from the defect is from the nearest of that site and its H. The O K edge is the absorption of X-rays by one O's 1s electron, in the dipole approximation, as the mean of three polarisations. The cell is made self-consistent, without spin, with a whole 1s electron or half of one taken from that O and from the cell, in the meta-GGA r²SCAN or LAK. With that density held, the empty levels are found at four special k-points. A line's energy is its level, plus the cost in total energy of the whole hole in the same functional, plus one constant for each method, which puts crystalline ZnO's highest peak at 537.6 eV, the median of seven published spectra, which span 1.1 eV. Lines are Gaussians, 1 eV wide at half height, and there are no vibrations or excitations of a second electron. Everything is for 528 to 548 eV. The edge is where the cross-section first reaches 0.25 Mb, the mean energy is weighted by it, and a peak is a maximum that stands out by 3% of the highest. An initial-state shift is the depth of r²SCAN's 1s level with no hole, less the mean in the perfect cell. For that, the levels of the half of the atoms that lie furthest from the defect are aligned with the perfect cell's. The O is the hydroxyl's, or at a vacancy the one within 4 Å whose level the vacancy changes most, up or down. It's compared with the O at the same site of the perfect film. A film's spectrum would be the mean over all its O. In, Ga and Zn count as bonded to O within 2.65, 2.35 and 2.5 Å, and to H within 2.45, 2.2 and 2.25, and H to O within 1.3. At three sites in r²SCAN with a whole hole, a 3×3×3 mesh in place of the four k-points changed the cross-section by 1% on average, and moved the edge and peaks by at most 0.1 eV, though a faint peak can come or go. No larger cell was tried, and no second code has repeated a spectrum. Six measured peaks of crystalline β-Ga₂O₃, In₂O₃ and Mg(OH)₂ were compared with our nearest ones. On the scale that we had fixed beforehand, from the highest peaks of ZnO and MgO, r²SCAN's with a whole hole were 1.0 eV off on average, or 30% of the peaks' spacing, which misses our bar of 15%. That matched different peaks of MgO, so after seeing the spectra we set the scale here on ZnO alone. On it the miss is 0.5 eV (15%) with a whole hole in either functional, which is no fresh test. Half a hole does as well on the oxides, but gives no separate first peak in the hydroxide. The heights weren't checked, and we found no measured spectrum of a film like these or of a defect."], "members": [{"note": "Its form is shallow in r²SCAN, and may ionise in a larger cell.", "r²SCAN, half a hole": 531.38, "LAK, whole hole": 531.4}, {"member": "cell 1, site 120, O 107 (InZn3)", "note": "Its form is shallow in r²SCAN, and may ionise in a larger cell.", "r²SCAN, whole hole": 531.44, "LAK, whole hole": 531.33}, {"member": "cell 1, site 154, O 96 (In2Ga)", "r²SCAN, whole hole": 531.53, "r²SCAN, half a hole": 531.31, "LAK, whole hole": 531.52}, {"member": "cell 2, site 140, O 78 (In2Ga2)", "note": "Its form is shallow in r²SCAN, and may ionise in a larger cell.", "r²SCAN, whole hole": 532.07, "r²SCAN, half a hole": 531.86, "LAK, whole hole": 532.02}, {"note": "Its form leaves a lasting rearrangement of the film."}, {"note": "Its form is shallow in r²SCAN, and may ionise in a larger cell.", "r²SCAN, whole hole": 531.88, "r²SCAN, half a hole": 531.73, "LAK, whole hole": 531.83}, {"note": "Its form is shallow in r²SCAN, and may ionise in a larger cell. Its form leaves a lasting rearrangement of the film.", "r²SCAN, whole hole": 531.93, "r²SCAN, half a hole": 531.84, "LAK, whole hole": 531.86}, {"member": "cell 3, site 135, O 106 (InGaZn2)", "r²SCAN, whole hole": 531.85, "r²SCAN, half a hole": 531.56, "LAK, whole hole": 531.72}, {"member": "cell 3, site 82, O 124 (In4)", "r²SCAN, whole hole": 531.1, "r²SCAN, half a hole": 530.84, "LAK, whole hole": 531.06}, {"note": "Its form leaves a lasting rearrangement of the film."}, {"member": "cell 4, site 155, O 123 (In3Ga)", "note": "Its form is shallow in r²SCAN, and may ionise in a larger cell.", "r²SCAN, whole hole": 531.9, "r²SCAN, half a hole": 531.65, "LAK, whole hole": 531.89}, {"member": "cell 4, site 73, O 87 (In3Zn)", "note": "Its form leaves a lasting rearrangement of the film.", "r²SCAN, whole hole": 531.48, "r²SCAN, half a hole": 531.28, "LAK, whole hole": 531.4}, {"member": "cell 5, site 79, O 159 (In2Zn2)", "note": "Its form is shallow in r²SCAN, and may ionise in a larger cell.", "r²SCAN, whole hole": 531.03, "r²SCAN, half a hole": 530.77, "LAK, whole hole": 530.89}, {"member": "cell 5, site 82, O 133 (In3Zn)", "r²SCAN, half a hole": 530.72, "LAK, whole hole": 530.81}, {"note": "Its form leaves a lasting rearrangement of the film."}, {"r²SCAN, whole hole": 531.99, "LAK, whole hole": 531.99}, {"member": "cell 6, site 90, O 117 (InGaZn2)", "r²SCAN, whole hole": 531.34, "r²SCAN, half a hole": 531.06, "LAK, whole hole": 531.28}, {"note": "Its form leaves a lasting rearrangement of the film."}, {"note": "Its form is shallow in r²SCAN, and may ionise in a larger cell.", "r²SCAN, whole hole": 531.22, "LAK, whole hole": 531.13}]}, {"quantity": "the mean energy of the most changed O within 4 Å at charge 0, in eV", "methods_and_checks": ["Plane-wave PAW DFT in VASP 6.6.1, with the potentials In_d, Ga_d_GW, Zn, O and H, at 450 eV, in a periodic amorphous cell of about 72 metal atoms, made self-consistent at the one k-point (¼, ¼, ¼). Each run begins with a rough one in PBEsol, which in a charged cell gives a BRMIX warning, as it starts from neutral atoms. Every run is a single point at a structure that r²SCAN relaxed in our DFT code, in a cell that a learned potential had quenched. A defect's structure is a minimum from a search about one site. It needn't be the lowest there, nor its charge the stable one. The cell has one defect for about 100 O, and a uniform background cancels any charge. Its O are matched to the perfect film's by the least movement, which also names any vacant site, and a distance from the defect is from the nearest of that site and its H. The O K edge is the absorption of X-rays by one O's 1s electron, in the dipole approximation, as the mean of three polarisations. The cell is made self-consistent, without spin, with a whole 1s electron or half of one taken from that O and from the cell, in the meta-GGA r²SCAN or LAK. With that density held, the empty levels are found at four special k-points. A line's energy is its level, plus the cost in total energy of the whole hole in the same functional, plus one constant for each method, which puts crystalline ZnO's highest peak at 537.6 eV, the median of seven published spectra, which span 1.1 eV. Lines are Gaussians, 1 eV wide at half height, and there are no vibrations or excitations of a second electron. Everything is for 528 to 548 eV. The edge is where the cross-section first reaches 0.25 Mb, the mean energy is weighted by it, and a peak is a maximum that stands out by 3% of the highest. An initial-state shift is the depth of r²SCAN's 1s level with no hole, less the mean in the perfect cell. For that, the levels of the half of the atoms that lie furthest from the defect are aligned with the perfect cell's. The O is the hydroxyl's, or at a vacancy the one within 4 Å whose level the vacancy changes most, up or down. It's compared with the O at the same site of the perfect film. A film's spectrum would be the mean over all its O. In, Ga and Zn count as bonded to O within 2.65, 2.35 and 2.5 Å, and to H within 2.45, 2.2 and 2.25, and H to O within 1.3. At three sites in r²SCAN with a whole hole, a 3×3×3 mesh in place of the four k-points changed the cross-section by 1% on average, and moved the edge and peaks by at most 0.1 eV, though a faint peak can come or go. No larger cell was tried, and no second code has repeated a spectrum. Six measured peaks of crystalline β-Ga₂O₃, In₂O₃ and Mg(OH)₂ were compared with our nearest ones. On the scale that we had fixed beforehand, from the highest peaks of ZnO and MgO, r²SCAN's with a whole hole were 1.0 eV off on average, or 30% of the peaks' spacing, which misses our bar of 15%. That matched different peaks of MgO, so after seeing the spectra we set the scale here on ZnO alone. On it the miss is 0.5 eV (15%) with a whole hole in either functional, which is no fresh test. Half a hole does as well on the oxides, but gives no separate first peak in the hydroxide. The heights weren't checked, and we found no measured spectrum of a film like these or of a defect."], "members": [{"note": "Its form is shallow in r²SCAN, and may ionise in a larger cell.", "r²SCAN, half a hole": 538.62, "LAK, whole hole": 538.49}, {"member": "cell 1, site 120, O 107 (InZn3)", "note": "Its form is shallow in r²SCAN, and may ionise in a larger cell.", "r²SCAN, whole hole": 538.58, "r²SCAN, half a hole": 538.62}, {"member": "cell 1, site 154, O 96 (In2Ga)", "r²SCAN, whole hole": 538.28, "r²SCAN, half a hole": 538.45, "LAK, whole hole": 538.29}, {"member": "cell 2, site 140, O 78 (In2Ga2)", "note": "Its form is shallow in r²SCAN, and may ionise in a larger cell.", "r²SCAN, whole hole": 538.59, "r²SCAN, half a hole": 538.73, "LAK, whole hole": 538.58}, {"note": "Its form leaves a lasting rearrangement of the film."}, {"note": "Its form is shallow in r²SCAN, and may ionise in a larger cell.", "r²SCAN, whole hole": 538.81, "r²SCAN, half a hole": 539.06, "LAK, whole hole": 538.81}, {"note": "Its form is shallow in r²SCAN, and may ionise in a larger cell. Its form leaves a lasting rearrangement of the film.", "r²SCAN, whole hole": 539.02, "r²SCAN, half a hole": 539.25, "LAK, whole hole": 538.98}, {"member": "cell 3, site 135, O 106 (InGaZn2)", "r²SCAN, whole hole": 538.27, "r²SCAN, half a hole": 538.5, "LAK, whole hole": 538.21}, {"member": "cell 3, site 82, O 124 (In4)", "r²SCAN, whole hole": 538.2, "r²SCAN, half a hole": 538.17, "LAK, whole hole": 538.18}, {"note": "Its form leaves a lasting rearrangement of the film.", "r²SCAN, half a hole": 538.79, "LAK, whole hole": 538.49}, {"member": "cell 4, site 155, O 123 (In3Ga)", "note": "Its form is shallow in r²SCAN, and may ionise in a larger cell.", "r²SCAN, whole hole": 538.56, "r²SCAN, half a hole": 538.7, "LAK, whole hole": 538.56}, {"member": "cell 4, site 73, O 87 (In3Zn)", "note": "Its form leaves a lasting rearrangement of the film.", "r²SCAN, whole hole": 538.62, "r²SCAN, half a hole": 538.68, "LAK, whole hole": 538.6}, {"r²SCAN, half a hole": 538.89, "LAK, whole hole": 538.58}, {"member": "cell 5, site 79, O 159 (In2Zn2)", "note": "Its form is shallow in r²SCAN, and may ionise in a larger cell.", "r²SCAN, whole hole": 538.37, "r²SCAN, half a hole": 538.32, "LAK, whole hole": 538.33}, {"member": "cell 5, site 82, O 133 (In3Zn)", "r²SCAN, whole hole": 538.48, "r²SCAN, half a hole": 538.49, "LAK, whole hole": 538.47}, {"note": "Its form leaves a lasting rearrangement of the film.", "r²SCAN, whole hole": 538.19, "r²SCAN, half a hole": 538.14, "LAK, whole hole": 538.17}, {"r²SCAN, whole hole": 538.59, "r²SCAN, half a hole": 538.8}, {"member": "cell 6, site 90, O 117 (InGaZn2)", "r²SCAN, whole hole": 538.23, "r²SCAN, half a hole": 538.39, "LAK, whole hole": 538.2}, {"note": "Its form leaves a lasting rearrangement of the film.", "r²SCAN, whole hole": 538.64, "r²SCAN, half a hole": 538.68, "LAK, whole hole": 538.64}, {"note": "Its form is shallow in r²SCAN, and may ionise in a larger cell.", "r²SCAN, whole hole": 538.47}, {"r²SCAN, whole hole": 538.41}, {"r²SCAN, whole hole": 538.53, "r²SCAN, half a hole": 538.84, "LAK, whole hole": 538.48}]}, {"quantity": "the change from the perfect film in the edge of the most changed O within 4 Å at charge 0, in eV", "methods_and_checks": ["Plane-wave PAW DFT in VASP 6.6.1, with the potentials In_d, Ga_d_GW, Zn, O and H, at 450 eV, in a periodic amorphous cell of about 72 metal atoms, made self-consistent at the one k-point (¼, ¼, ¼). Each run begins with a rough one in PBEsol, which in a charged cell gives a BRMIX warning, as it starts from neutral atoms. Every run is a single point at a structure that r²SCAN relaxed in our DFT code, in a cell that a learned potential had quenched. A defect's structure is a minimum from a search about one site. It needn't be the lowest there, nor its charge the stable one. The cell has one defect for about 100 O, and a uniform background cancels any charge. Its O are matched to the perfect film's by the least movement, which also names any vacant site, and a distance from the defect is from the nearest of that site and its H. The O K edge is the absorption of X-rays by one O's 1s electron, in the dipole approximation, as the mean of three polarisations. The cell is made self-consistent, without spin, with a whole 1s electron or half of one taken from that O and from the cell, in the meta-GGA r²SCAN or LAK. With that density held, the empty levels are found at four special k-points. A line's energy is its level, plus the cost in total energy of the whole hole in the same functional, plus one constant for each method, which puts crystalline ZnO's highest peak at 537.6 eV, the median of seven published spectra, which span 1.1 eV. Lines are Gaussians, 1 eV wide at half height, and there are no vibrations or excitations of a second electron. Everything is for 528 to 548 eV. The edge is where the cross-section first reaches 0.25 Mb, the mean energy is weighted by it, and a peak is a maximum that stands out by 3% of the highest. An initial-state shift is the depth of r²SCAN's 1s level with no hole, less the mean in the perfect cell. For that, the levels of the half of the atoms that lie furthest from the defect are aligned with the perfect cell's. The O is the hydroxyl's, or at a vacancy the one within 4 Å whose level the vacancy changes most, up or down. It's compared with the O at the same site of the perfect film. A film's spectrum would be the mean over all its O. In, Ga and Zn count as bonded to O within 2.65, 2.35 and 2.5 Å, and to H within 2.45, 2.2 and 2.25, and H to O within 1.3. At three sites in r²SCAN with a whole hole, a 3×3×3 mesh in place of the four k-points changed the cross-section by 1% on average, and moved the edge and peaks by at most 0.1 eV, though a faint peak can come or go. No larger cell was tried, and no second code has repeated a spectrum. Six measured peaks of crystalline β-Ga₂O₃, In₂O₃ and Mg(OH)₂ were compared with our nearest ones. On the scale that we had fixed beforehand, from the highest peaks of ZnO and MgO, r²SCAN's with a whole hole were 1.0 eV off on average, or 30% of the peaks' spacing, which misses our bar of 15%. That matched different peaks of MgO, so after seeing the spectra we set the scale here on ZnO alone. On it the miss is 0.5 eV (15%) with a whole hole in either functional, which is no fresh test. Half a hole does as well on the oxides, but gives no separate first peak in the hydroxide. The heights weren't checked, and we found no measured spectrum of a film like these or of a defect."], "members": [{"note": "Its form is shallow in r²SCAN, and may ionise in a larger cell.", "r²SCAN, whole hole": -0.13, "r²SCAN, half a hole": 0.01, "LAK, whole hole": -0.05}, {"member": "cell 1, site 120, O 107 (InZn3)", "note": "Its form is shallow in r²SCAN, and may ionise in a larger cell.", "r²SCAN, whole hole": 0.12, "r²SCAN, half a hole": 0.1, "LAK, whole hole": 0.06}, {"member": "cell 1, site 154, O 96 (In2Ga)", "r²SCAN, whole hole": -0.24, "r²SCAN, half a hole": -0.28, "LAK, whole hole": -0.22}, {"member": "cell 2, site 140, O 78 (In2Ga2)", "note": "Its form is shallow in r²SCAN, and may ionise in a larger cell.", "r²SCAN, whole hole": -0.18, "r²SCAN, half a hole": -0.29, "LAK, whole hole": -0.24}, {"note": "Its form leaves a lasting rearrangement of the film.", "r²SCAN, whole hole": -0.21, "r²SCAN, half a hole": -0.27, "LAK, whole hole": -0.21}, {"note": "Its form is shallow in r²SCAN, and may ionise in a larger cell.", "r²SCAN, whole hole": -0.22, "r²SCAN, half a hole": -0.36, "LAK, whole hole": -0.27}, {"note": "Its form is shallow in r²SCAN, and may ionise in a larger cell. Its form leaves a lasting rearrangement of the film.", "r²SCAN, whole hole": -0.72, "r²SCAN, half a hole": -0.87, "LAK, whole hole": -0.73}, {"r²SCAN, whole hole": -0.5, "r²SCAN, half a hole": -0.6, "LAK, whole hole": -0.52}, {"member": "cell 3, site 135, O 106 (InGaZn2)", "r²SCAN, whole hole": -0.53, "r²SCAN, half a hole": -0.76, "LAK, whole hole": -0.53}, {"r²SCAN, whole hole": -0.15, "r²SCAN, half a hole": -0.43, "LAK, whole hole": -0.15}, {"member": "cell 3, site 82, O 124 (In4)", "r²SCAN, whole hole": -0.35, "r²SCAN, half a hole": -0.46, "LAK, whole hole": -0.37}, {"note": "Its form leaves a lasting rearrangement of the film.", "r²SCAN, whole hole": 0.09, "r²SCAN, half a hole": -0.1, "LAK, whole hole": 0.02}, {"member": "cell 4, site 155, O 123 (In3Ga)", "note": "Its form is shallow in r²SCAN, and may ionise in a larger cell.", "r²SCAN, whole hole": -0.12, "r²SCAN, half a hole": -0.21, "LAK, whole hole": -0.06}, {"member": "cell 4, site 73, O 87 (In3Zn)", "note": "Its form leaves a lasting rearrangement of the film.", "r²SCAN, whole hole": -0.1, "LAK, whole hole": -0.11}, {"r²SCAN, whole hole": -0.37, "r²SCAN, half a hole": -0.35, "LAK, whole hole": -0.38}, {"member": "cell 5, site 79, O 159 (In2Zn2)", "note": "Its form is shallow in r²SCAN, and may ionise in a larger cell.", "r²SCAN, whole hole": 0.07, "r²SCAN, half a hole": -0.01, "LAK, whole hole": 0.01}, {"member": "cell 5, site 82, O 133 (In3Zn)", "r²SCAN, whole hole": -0.68, "r²SCAN, half a hole": -0.7, "LAK, whole hole": -0.73}, {"note": "Its form leaves a lasting rearrangement of the film.", "r²SCAN, whole hole": -1.41, "r²SCAN, half a hole": -1.55, "LAK, whole hole": -1.42}, {"member": "cell 6, site 90, O 117 (InGaZn2)", "r²SCAN, whole hole": -0.59, "r²SCAN, half a hole": -0.75, "LAK, whole hole": -0.64}, {"note": "Its form leaves a lasting rearrangement of the film.", "r²SCAN, whole hole": -0.27, "r²SCAN, half a hole": -0.53, "LAK, whole hole": -0.28}, {"note": "Its form is shallow in r²SCAN, and may ionise in a larger cell.", "r²SCAN, whole hole": -0.76, "r²SCAN, half a hole": -1.0, "LAK, whole hole": -0.83}, {"r²SCAN, whole hole": 0.32, "r²SCAN, half a hole": 0.16, "LAK, whole hole": 0.31}, {"r²SCAN, whole hole": -0.66, "r²SCAN, half a hole": -0.71, "LAK, whole hole": -0.65}]}, {"quantity": "the change from the perfect film in the mean energy of the most changed O within 4 Å at charge 0, in eV", "methods_and_checks": ["Plane-wave PAW DFT in VASP 6.6.1, with the potentials In_d, Ga_d_GW, Zn, O and H, at 450 eV, in a periodic amorphous cell of about 72 metal atoms, made self-consistent at the one k-point (¼, ¼, ¼). Each run begins with a rough one in PBEsol, which in a charged cell gives a BRMIX warning, as it starts from neutral atoms. Every run is a single point at a structure that r²SCAN relaxed in our DFT code, in a cell that a learned potential had quenched. A defect's structure is a minimum from a search about one site. It needn't be the lowest there, nor its charge the stable one. The cell has one defect for about 100 O, and a uniform background cancels any charge. Its O are matched to the perfect film's by the least movement, which also names any vacant site, and a distance from the defect is from the nearest of that site and its H. The O K edge is the absorption of X-rays by one O's 1s electron, in the dipole approximation, as the mean of three polarisations. The cell is made self-consistent, without spin, with a whole 1s electron or half of one taken from that O and from the cell, in the meta-GGA r²SCAN or LAK. With that density held, the empty levels are found at four special k-points. A line's energy is its level, plus the cost in total energy of the whole hole in the same functional, plus one constant for each method, which puts crystalline ZnO's highest peak at 537.6 eV, the median of seven published spectra, which span 1.1 eV. Lines are Gaussians, 1 eV wide at half height, and there are no vibrations or excitations of a second electron. Everything is for 528 to 548 eV. The edge is where the cross-section first reaches 0.25 Mb, the mean energy is weighted by it, and a peak is a maximum that stands out by 3% of the highest. An initial-state shift is the depth of r²SCAN's 1s level with no hole, less the mean in the perfect cell. For that, the levels of the half of the atoms that lie furthest from the defect are aligned with the perfect cell's. The O is the hydroxyl's, or at a vacancy the one within 4 Å whose level the vacancy changes most, up or down. It's compared with the O at the same site of the perfect film. A film's spectrum would be the mean over all its O. In, Ga and Zn count as bonded to O within 2.65, 2.35 and 2.5 Å, and to H within 2.45, 2.2 and 2.25, and H to O within 1.3. At three sites in r²SCAN with a whole hole, a 3×3×3 mesh in place of the four k-points changed the cross-section by 1% on average, and moved the edge and peaks by at most 0.1 eV, though a faint peak can come or go. No larger cell was tried, and no second code has repeated a spectrum. Six measured peaks of crystalline β-Ga₂O₃, In₂O₃ and Mg(OH)₂ were compared with our nearest ones. On the scale that we had fixed beforehand, from the highest peaks of ZnO and MgO, r²SCAN's with a whole hole were 1.0 eV off on average, or 30% of the peaks' spacing, which misses our bar of 15%. That matched different peaks of MgO, so after seeing the spectra we set the scale here on ZnO alone. On it the miss is 0.5 eV (15%) with a whole hole in either functional, which is no fresh test. Half a hole does as well on the oxides, but gives no separate first peak in the hydroxide. The heights weren't checked, and we found no measured spectrum of a film like these or of a defect."], "members": [{"note": "Its form is shallow in r²SCAN, and may ionise in a larger cell.", "r²SCAN, whole hole": 0.05, "r²SCAN, half a hole": 0.02, "LAK, whole hole": 0.05}, {"member": "cell 1, site 120, O 107 (InZn3)", "note": "Its form is shallow in r²SCAN, and may ionise in a larger cell.", "r²SCAN, whole hole": -0.24, "r²SCAN, half a hole": -0.27, "LAK, whole hole": -0.24}, {"member": "cell 1, site 154, O 96 (In2Ga)", "r²SCAN, whole hole": -0.25, "r²SCAN, half a hole": -0.38, "LAK, whole hole": -0.22}, {"member": "cell 2, site 140, O 78 (In2Ga2)", "note": "Its form is shallow in r²SCAN, and may ionise in a larger cell.", "r²SCAN, whole hole": -0.37, "r²SCAN, half a hole": -0.48, "LAK, whole hole": -0.39}, {"note": "Its form leaves a lasting rearrangement of the film.", "r²SCAN, whole hole": -0.28, "r²SCAN, half a hole": -0.35, "LAK, whole hole": -0.3}, {"note": "Its form is shallow in r²SCAN, and may ionise in a larger cell.", "r²SCAN, whole hole": 0.21, "r²SCAN, half a hole": 0.16, "LAK, whole hole": 0.22}, {"note": "Its form is shallow in r²SCAN, and may ionise in a larger cell. Its form leaves a lasting rearrangement of the film.", "r²SCAN, whole hole": -0.02, "r²SCAN, half a hole": -0.1, "LAK, whole hole": -0.03}, {"r²SCAN, whole hole": 0.05, "r²SCAN, half a hole": 0.0, "LAK, whole hole": 0.05}, {"member": "cell 3, site 135, O 106 (InGaZn2)", "r²SCAN, whole hole": 0.1, "r²SCAN, half a hole": 0.06, "LAK, whole hole": 0.1}, {"r²SCAN, whole hole": -0.43, "r²SCAN, half a hole": -0.55, "LAK, whole hole": -0.43}, {"member": "cell 3, site 82, O 124 (In4)", "r²SCAN, whole hole": -0.08, "r²SCAN, half a hole": -0.19, "LAK, whole hole": -0.07}, {"note": "Its form leaves a lasting rearrangement of the film.", "r²SCAN, half a hole": -0.37, "LAK, whole hole": -0.3}, {"member": "cell 4, site 155, O 123 (In3Ga)", "note": "Its form is shallow in r²SCAN, and may ionise in a larger cell.", "r²SCAN, whole hole": 0.06, "r²SCAN, half a hole": -0.03, "LAK, whole hole": 0.07}, {"member": "cell 4, site 73, O 87 (In3Zn)", "note": "Its form leaves a lasting rearrangement of the film.", "r²SCAN, whole hole": 0.33, "r²SCAN, half a hole": 0.12, "LAK, whole hole": 0.37}, {"r²SCAN, whole hole": 0.31, "r²SCAN, half a hole": 0.25, "LAK, whole hole": 0.31}, {"member": "cell 5, site 79, O 159 (In2Zn2)", "note": "Its form is shallow in r²SCAN, and may ionise in a larger cell.", "r²SCAN, whole hole": 0.12, "r²SCAN, half a hole": 0.02, "LAK, whole hole": 0.11}, {"member": "cell 5, site 82, O 133 (In3Zn)", "r²SCAN, whole hole": 0.01, "r²SCAN, half a hole": -0.15, "LAK, whole hole": -0.01}, {"note": "Its form leaves a lasting rearrangement of the film.", "r²SCAN, whole hole": 0.01, "r²SCAN, half a hole": -0.28, "LAK, whole hole": 0.0}, {"r²SCAN, half a hole": -0.22, "LAK, whole hole": -0.13}, {"member": "cell 6, site 90, O 117 (InGaZn2)", "r²SCAN, whole hole": 0.05, "r²SCAN, half a hole": -0.02, "LAK, whole hole": 0.06}, {"note": "Its form leaves a lasting rearrangement of the film.", "r²SCAN, whole hole": 0.05, "r²SCAN, half a hole": -0.09, "LAK, whole hole": 0.05}, {"note": "Its form is shallow in r²SCAN, and may ionise in a larger cell.", "r²SCAN, whole hole": -0.21, "r²SCAN, half a hole": -0.43}, {"r²SCAN, whole hole": 0.21, "LAK, whole hole": 0.21}, {"r²SCAN, whole hole": -0.18, "r²SCAN, half a hole": -0.31, "LAK, whole hole": -0.16}]}, {"quantity": "the edge of the most changed O within 4 Å at charge +2, in eV", "methods_and_checks": ["Plane-wave PAW DFT in VASP 6.6.1, with the potentials In_d, Ga_d_GW, Zn, O and H, at 450 eV, in a periodic amorphous cell of about 72 metal atoms, made self-consistent at the one k-point (¼, ¼, ¼). Each run begins with a rough one in PBEsol, which in a charged cell gives a BRMIX warning, as it starts from neutral atoms. Every run is a single point at a structure that r²SCAN relaxed in our DFT code, in a cell that a learned potential had quenched. A defect's structure is a minimum from a search about one site. It needn't be the lowest there, nor its charge the stable one. The cell has one defect for about 100 O, and a uniform background cancels any charge. Its O are matched to the perfect film's by the least movement, which also names any vacant site, and a distance from the defect is from the nearest of that site and its H. The O K edge is the absorption of X-rays by one O's 1s electron, in the dipole approximation, as the mean of three polarisations. The cell is made self-consistent, without spin, with a whole 1s electron or half of one taken from that O and from the cell, in the meta-GGA r²SCAN or LAK. With that density held, the empty levels are found at four special k-points. A line's energy is its level, plus the cost in total energy of the whole hole in the same functional, plus one constant for each method, which puts crystalline ZnO's highest peak at 537.6 eV, the median of seven published spectra, which span 1.1 eV. Lines are Gaussians, 1 eV wide at half height, and there are no vibrations or excitations of a second electron. Everything is for 528 to 548 eV. The edge is where the cross-section first reaches 0.25 Mb, the mean energy is weighted by it, and a peak is a maximum that stands out by 3% of the highest. An initial-state shift is the depth of r²SCAN's 1s level with no hole, less the mean in the perfect cell. For that, the levels of the half of the atoms that lie furthest from the defect are aligned with the perfect cell's. The O is the hydroxyl's, or at a vacancy the one within 4 Å whose level the vacancy changes most, up or down. It's compared with the O at the same site of the perfect film. A film's spectrum would be the mean over all its O. The initial-state shifts aren't corrected for the charged defect's periodic images or background. In, Ga and Zn count as bonded to O within 2.65, 2.35 and 2.5 Å, and to H within 2.45, 2.2 and 2.25, and H to O within 1.3. At three sites in r²SCAN with a whole hole, a 3×3×3 mesh in place of the four k-points changed the cross-section by 1% on average, and moved the edge and peaks by at most 0.1 eV, though a faint peak can come or go. No larger cell was tried, and no second code has repeated a spectrum. Six measured peaks of crystalline β-Ga₂O₃, In₂O₃ and Mg(OH)₂ were compared with our nearest ones. On the scale that we had fixed beforehand, from the highest peaks of ZnO and MgO, r²SCAN's with a whole hole were 1.0 eV off on average, or 30% of the peaks' spacing, which misses our bar of 15%. That matched different peaks of MgO, so after seeing the spectra we set the scale here on ZnO alone. On it the miss is 0.5 eV (15%) with a whole hole in either functional, which is no fresh test. Half a hole does as well on the oxides, but gives no separate first peak in the hydroxide. The heights weren't checked, and we found no measured spectrum of a film like these or of a defect."], "members": [{"note": "Its form lies over another that a wider search found at its site."}, {"member": "cell 1, site 120, O 107 (InZn3)", "r²SCAN, whole hole": 531.52, "r²SCAN, half a hole": 531.27, "LAK, whole hole": 531.42}, {"member": "cell 1, site 154, O 96 (In2Ga)", "r²SCAN, whole hole": 531.65, "r²SCAN, half a hole": 531.44, "LAK, whole hole": 531.61}, {"member": "cell 1, site 99, O 164 (In2Zn2)", "r²SCAN, whole hole": 531.87, "LAK, whole hole": 531.73}, {"member": "cell 2, site 140, O 87 (In2GaZn)", "note": "Its form leaves a lasting rearrangement of the film. Its form lies over another that a wider search found at its site.", "r²SCAN, whole hole": 531.97, "r²SCAN, half a hole": 531.82, "LAK, whole hole": 531.91}, {"note": "Its form leaves a lasting rearrangement of the film.", "r²SCAN, whole hole": 532.12, "r²SCAN, half a hole": 531.97, "LAK, whole hole": 532.03}, {"note": "Its form leaves a lasting rearrangement of the film.", "r²SCAN, whole hole": 531.95, "r²SCAN, half a hole": 531.79, "LAK, whole hole": 531.86}, {"note": "Its form leaves a lasting rearrangement of the film.", "r²SCAN, half a hole": 531.51, "LAK, whole hole": 531.66}, {"r²SCAN, whole hole": 530.62, "LAK, whole hole": 530.51}, {"member": "cell 3, site 135, O 124 (In3)", "r²SCAN, whole hole": 530.54, "r²SCAN, half a hole": 530.36, "LAK, whole hole": 530.4}, {"member": "cell 3, site 78, O 106 (InGaZn2)", "r²SCAN, whole hole": 532.55, "r²SCAN, half a hole": 532.43, "LAK, whole hole": 532.43}, {"member": "cell 3, site 82, O 80 (In2Ga)", "r²SCAN, whole hole": 531.9, "LAK, whole hole": 531.85}, {"r²SCAN, whole hole": 531.58, "r²SCAN, half a hole": 531.46, "LAK, whole hole": 531.49}, {"note": "Its form leaves a lasting rearrangement of the film.", "r²SCAN, whole hole": 532.68, "r²SCAN, half a hole": 532.66, "LAK, whole hole": 532.56}, {"member": "cell 4, site 155, O 124 (In3Zn)", "r²SCAN, whole hole": 531.75, "LAK, whole hole": 531.67}, {"member": "cell 4, site 73, O 87 (In2Zn)", "note": "Its form leaves a lasting rearrangement of the film.", "r²SCAN, half a hole": 531.53, "LAK, whole hole": 531.47}, {"note": "Its form leaves a lasting rearrangement of the film.", "r²SCAN, whole hole": 532.31, "r²SCAN, half a hole": 532.36, "LAK, whole hole": 532.23}, {"member": "cell 5, site 79, O 159 (In2Zn2)", "r²SCAN, half a hole": 530.98, "LAK, whole hole": 531.12}, {"r²SCAN, whole hole": 531.46, "LAK, whole hole": 531.37}, {"member": "cell 5, site 86, O 94 (In2Zn2)", "note": "Its form leaves a lasting rearrangement of the film.", "r²SCAN, whole hole": 530.74, "r²SCAN, half a hole": 530.57, "LAK, whole hole": 530.58}, {"r²SCAN, whole hole": 532.18, "r²SCAN, half a hole": 531.99, "LAK, whole hole": 532.1}, {"member": "cell 6, site 90, O 117 (InGaZn2)", "r²SCAN, whole hole": 531.56, "r²SCAN, half a hole": 531.44, "LAK, whole hole": 531.48}, {"member": "cell 6, site 94, O 96 (In3Ga)", "note": "Its form leaves a lasting rearrangement of the film.", "r²SCAN, whole hole": 532.11, "r²SCAN, half a hole": 531.9, "LAK, whole hole": 532.08}, {"member": "cell 6, site 99, O 128 (In2Zn2)", "r²SCAN, whole hole": 531.93, "r²SCAN, half a hole": 531.72, "LAK, whole hole": 531.85}, {"r²SCAN, whole hole": 531.47, "r²SCAN, half a hole": 531.22}, {"r²SCAN, half a hole": 532.11, "LAK, whole hole": 532.12}, {"note": "Its form relaxes to another structure in HSE06.", "r²SCAN, whole hole": 532.01, "r²SCAN, half a hole": 531.9, "LAK, whole hole": 531.91}, {"member": "cell 7, site 76, O 117 (In2Zn2)", "note": "Its form leaves a lasting rearrangement of the film.", "r²SCAN, whole hole": 531.47, "LAK, whole hole": 531.4}]}, {"quantity": "the mean energy of the most changed O within 4 Å at charge +2, in eV", "methods_and_checks": ["Plane-wave PAW DFT in VASP 6.6.1, with the potentials In_d, Ga_d_GW, Zn, O and H, at 450 eV, in a periodic amorphous cell of about 72 metal atoms, made self-consistent at the one k-point (¼, ¼, ¼). Each run begins with a rough one in PBEsol, which in a charged cell gives a BRMIX warning, as it starts from neutral atoms. Every run is a single point at a structure that r²SCAN relaxed in our DFT code, in a cell that a learned potential had quenched. A defect's structure is a minimum from a search about one site. It needn't be the lowest there, nor its charge the stable one. The cell has one defect for about 100 O, and a uniform background cancels any charge. Its O are matched to the perfect film's by the least movement, which also names any vacant site, and a distance from the defect is from the nearest of that site and its H. The O K edge is the absorption of X-rays by one O's 1s electron, in the dipole approximation, as the mean of three polarisations. The cell is made self-consistent, without spin, with a whole 1s electron or half of one taken from that O and from the cell, in the meta-GGA r²SCAN or LAK. With that density held, the empty levels are found at four special k-points. A line's energy is its level, plus the cost in total energy of the whole hole in the same functional, plus one constant for each method, which puts crystalline ZnO's highest peak at 537.6 eV, the median of seven published spectra, which span 1.1 eV. Lines are Gaussians, 1 eV wide at half height, and there are no vibrations or excitations of a second electron. Everything is for 528 to 548 eV. The edge is where the cross-section first reaches 0.25 Mb, the mean energy is weighted by it, and a peak is a maximum that stands out by 3% of the highest. An initial-state shift is the depth of r²SCAN's 1s level with no hole, less the mean in the perfect cell. For that, the levels of the half of the atoms that lie furthest from the defect are aligned with the perfect cell's. The O is the hydroxyl's, or at a vacancy the one within 4 Å whose level the vacancy changes most, up or down. It's compared with the O at the same site of the perfect film. A film's spectrum would be the mean over all its O. The initial-state shifts aren't corrected for the charged defect's periodic images or background. In, Ga and Zn count as bonded to O within 2.65, 2.35 and 2.5 Å, and to H within 2.45, 2.2 and 2.25, and H to O within 1.3. At three sites in r²SCAN with a whole hole, a 3×3×3 mesh in place of the four k-points changed the cross-section by 1% on average, and moved the edge and peaks by at most 0.1 eV, though a faint peak can come or go. No larger cell was tried, and no second code has repeated a spectrum. Six measured peaks of crystalline β-Ga₂O₃, In₂O₃ and Mg(OH)₂ were compared with our nearest ones. On the scale that we had fixed beforehand, from the highest peaks of ZnO and MgO, r²SCAN's with a whole hole were 1.0 eV off on average, or 30% of the peaks' spacing, which misses our bar of 15%. That matched different peaks of MgO, so after seeing the spectra we set the scale here on ZnO alone. On it the miss is 0.5 eV (15%) with a whole hole in either functional, which is no fresh test. Half a hole does as well on the oxides, but gives no separate first peak in the hydroxide. The heights weren't checked, and we found no measured spectrum of a film like these or of a defect."], "members": [{"note": "Its form lies over another that a wider search found at its site."}, {"member": "cell 1, site 120, O 107 (InZn3)", "r²SCAN, whole hole": 538.73, "r²SCAN, half a hole": 538.84, "LAK, whole hole": 538.68}, {"member": "cell 1, site 154, O 96 (In2Ga)", "r²SCAN, whole hole": 538.25, "r²SCAN, half a hole": 538.45, "LAK, whole hole": 538.22}, {"member": "cell 1, site 99, O 164 (In2Zn2)", "r²SCAN, whole hole": 538.34, "r²SCAN, half a hole": 538.49, "LAK, whole hole": 538.28}, {"member": "cell 2, site 140, O 87 (In2GaZn)", "note": "Its form leaves a lasting rearrangement of the film. Its form lies over another that a wider search found at its site.", "r²SCAN, whole hole": 538.86, "r²SCAN, half a hole": 539.06, "LAK, whole hole": 538.85}, {"note": "Its form leaves a lasting rearrangement of the film.", "r²SCAN, whole hole": 538.21, "r²SCAN, half a hole": 538.43, "LAK, whole hole": 538.17}, {"note": "Its form leaves a lasting rearrangement of the film.", "r²SCAN, whole hole": 538.47, "r²SCAN, half a hole": 538.75}, {"note": "Its form leaves a lasting rearrangement of the film.", "r²SCAN, whole hole": 538.32, "r²SCAN, half a hole": 538.63, "LAK, whole hole": 538.27}, {"r²SCAN, whole hole": 538.3, "r²SCAN, half a hole": 538.33, "LAK, whole hole": 538.3}, {"member": "cell 3, site 135, O 124 (In3)", "r²SCAN, whole hole": 538.35, "r²SCAN, half a hole": 538.35, "LAK, whole hole": 538.28}, {"member": "cell 3, site 78, O 106 (InGaZn2)", "r²SCAN, whole hole": 538.25, "r²SCAN, half a hole": 538.55, "LAK, whole hole": 538.2}, {"member": "cell 3, site 82, O 80 (In2Ga)", "r²SCAN, whole hole": 538.26, "r²SCAN, half a hole": 538.4, "LAK, whole hole": 538.22}, {"r²SCAN, whole hole": 538.64, "r²SCAN, half a hole": 538.81, "LAK, whole hole": 538.57}, {"note": "Its form leaves a lasting rearrangement of the film.", "r²SCAN, whole hole": 538.94, "r²SCAN, half a hole": 539.29, "LAK, whole hole": 538.91}, {"member": "cell 4, site 155, O 124 (In3Zn)", "r²SCAN, whole hole": 538.16, "r²SCAN, half a hole": 538.22, "LAK, whole hole": 538.13}, {"member": "cell 4, site 73, O 87 (In2Zn)", "note": "Its form leaves a lasting rearrangement of the film.", "r²SCAN, whole hole": 538.55}, {"note": "Its form leaves a lasting rearrangement of the film.", "r²SCAN, half a hole": 538.84, "LAK, whole hole": 538.47}, {"member": "cell 5, site 79, O 159 (In2Zn2)", "r²SCAN, whole hole": 538.33, "r²SCAN, half a hole": 538.34, "LAK, whole hole": 538.25}, {"r²SCAN, half a hole": 538.51, "LAK, whole hole": 538.42}, {"member": "cell 5, site 86, O 94 (In2Zn2)", "note": "Its form leaves a lasting rearrangement of the film.", "r²SCAN, whole hole": 538.39, "r²SCAN, half a hole": 538.57}, {"r²SCAN, whole hole": 538.14, "r²SCAN, half a hole": 538.32, "LAK, whole hole": 538.11}, {"member": "cell 6, site 90, O 117 (InGaZn2)", "r²SCAN, whole hole": 538.79, "r²SCAN, half a hole": 538.99, "LAK, whole hole": 538.75}, {"member": "cell 6, site 94, O 96 (In3Ga)", "note": "Its form leaves a lasting rearrangement of the film.", "r²SCAN, whole hole": 537.95, "r²SCAN, half a hole": 538.17, "LAK, whole hole": 537.94}, {"member": "cell 6, site 99, O 128 (In2Zn2)", "r²SCAN, whole hole": 538.2, "r²SCAN, half a hole": 538.31, "LAK, whole hole": 538.14}, {"r²SCAN, whole hole": 538.45, "LAK, whole hole": 538.43}, {"r²SCAN, half a hole": 538.64}, {"note": "Its form relaxes to another structure in HSE06.", "r²SCAN, whole hole": 538.56, "r²SCAN, half a hole": 538.8, "LAK, whole hole": 538.51}, {"member": "cell 7, site 76, O 117 (In2Zn2)", "note": "Its form leaves a lasting rearrangement of the film.", "r²SCAN, whole hole": 538.25, "LAK, whole hole": 538.2}]}, {"quantity": "the change from the perfect film in the edge of the most changed O within 4 Å at charge +2, in eV", "methods_and_checks": ["Plane-wave PAW DFT in VASP 6.6.1, with the potentials In_d, Ga_d_GW, Zn, O and H, at 450 eV, in a periodic amorphous cell of about 72 metal atoms, made self-consistent at the one k-point (¼, ¼, ¼). Each run begins with a rough one in PBEsol, which in a charged cell gives a BRMIX warning, as it starts from neutral atoms. Every run is a single point at a structure that r²SCAN relaxed in our DFT code, in a cell that a learned potential had quenched. A defect's structure is a minimum from a search about one site. It needn't be the lowest there, nor its charge the stable one. The cell has one defect for about 100 O, and a uniform background cancels any charge. Its O are matched to the perfect film's by the least movement, which also names any vacant site, and a distance from the defect is from the nearest of that site and its H. The O K edge is the absorption of X-rays by one O's 1s electron, in the dipole approximation, as the mean of three polarisations. The cell is made self-consistent, without spin, with a whole 1s electron or half of one taken from that O and from the cell, in the meta-GGA r²SCAN or LAK. With that density held, the empty levels are found at four special k-points. A line's energy is its level, plus the cost in total energy of the whole hole in the same functional, plus one constant for each method, which puts crystalline ZnO's highest peak at 537.6 eV, the median of seven published spectra, which span 1.1 eV. Lines are Gaussians, 1 eV wide at half height, and there are no vibrations or excitations of a second electron. Everything is for 528 to 548 eV. The edge is where the cross-section first reaches 0.25 Mb, the mean energy is weighted by it, and a peak is a maximum that stands out by 3% of the highest. An initial-state shift is the depth of r²SCAN's 1s level with no hole, less the mean in the perfect cell. For that, the levels of the half of the atoms that lie furthest from the defect are aligned with the perfect cell's. The O is the hydroxyl's, or at a vacancy the one within 4 Å whose level the vacancy changes most, up or down. It's compared with the O at the same site of the perfect film. A film's spectrum would be the mean over all its O. The initial-state shifts aren't corrected for the charged defect's periodic images or background. In, Ga and Zn count as bonded to O within 2.65, 2.35 and 2.5 Å, and to H within 2.45, 2.2 and 2.25, and H to O within 1.3. At three sites in r²SCAN with a whole hole, a 3×3×3 mesh in place of the four k-points changed the cross-section by 1% on average, and moved the edge and peaks by at most 0.1 eV, though a faint peak can come or go. No larger cell was tried, and no second code has repeated a spectrum. Six measured peaks of crystalline β-Ga₂O₃, In₂O₃ and Mg(OH)₂ were compared with our nearest ones. On the scale that we had fixed beforehand, from the highest peaks of ZnO and MgO, r²SCAN's with a whole hole were 1.0 eV off on average, or 30% of the peaks' spacing, which misses our bar of 15%. That matched different peaks of MgO, so after seeing the spectra we set the scale here on ZnO alone. On it the miss is 0.5 eV (15%) with a whole hole in either functional, which is no fresh test. Half a hole does as well on the oxides, but gives no separate first peak in the hydroxide. The heights weren't checked, and we found no measured spectrum of a film like these or of a defect."], "members": [{"note": "Its form lies over another that a wider search found at its site.", "LAK, whole hole": 0.08}, {"member": "cell 1, site 120, O 107 (InZn3)", "r²SCAN, whole hole": 0.2, "r²SCAN, half a hole": 0.16, "LAK, whole hole": 0.15}, {"member": "cell 1, site 154, O 96 (In2Ga)", "r²SCAN, whole hole": -0.13, "LAK, whole hole": -0.13}, {"member": "cell 1, site 99, O 164 (In2Zn2)", "r²SCAN, whole hole": 0.55, "r²SCAN, half a hole": 0.65, "LAK, whole hole": 0.49}, {"member": "cell 2, site 140, O 87 (In2GaZn)", "note": "Its form leaves a lasting rearrangement of the film. Its form lies over another that a wider search found at its site.", "r²SCAN, whole hole": -0.32, "r²SCAN, half a hole": -0.29, "LAK, whole hole": -0.38}, {"note": "Its form leaves a lasting rearrangement of the film.", "r²SCAN, whole hole": 0.02, "r²SCAN, half a hole": 0.04, "LAK, whole hole": -0.01}, {"note": "Its form leaves a lasting rearrangement of the film.", "r²SCAN, whole hole": -0.25, "r²SCAN, half a hole": -0.39, "LAK, whole hole": -0.28}, {"r²SCAN, half a hole": 0.3}, {"note": "Its form leaves a lasting rearrangement of the film.", "r²SCAN, whole hole": -0.46, "r²SCAN, half a hole": -0.62, "LAK, whole hole": -0.56}, {"r²SCAN, whole hole": -0.4, "r²SCAN, half a hole": -0.49, "LAK, whole hole": -0.5}, {"member": "cell 3, site 135, O 124 (In3)", "r²SCAN, whole hole": -0.76, "r²SCAN, half a hole": -0.68, "LAK, whole hole": -0.84}, {"member": "cell 3, site 78, O 106 (InGaZn2)", "r²SCAN, whole hole": 0.31, "LAK, whole hole": 0.28}, {"member": "cell 3, site 82, O 80 (In2Ga)", "r²SCAN, whole hole": -0.09, "LAK, whole hole": -0.1}, {"r²SCAN, whole hole": -0.5, "r²SCAN, half a hole": -0.64, "LAK, whole hole": -0.52}, {"note": "Its form leaves a lasting rearrangement of the film.", "r²SCAN, whole hole": 0.51, "r²SCAN, half a hole": 0.52, "LAK, whole hole": 0.5}, {"member": "cell 4, site 155, O 124 (In3Zn)", "r²SCAN, whole hole": 0.62, "r²SCAN, half a hole": 0.64, "LAK, whole hole": 0.58}, {"member": "cell 4, site 73, O 87 (In2Zn)", "note": "Its form leaves a lasting rearrangement of the film.", "r²SCAN, whole hole": 0.06, "r²SCAN, half a hole": 0.03, "LAK, whole hole": -0.04}, {"note": "Its form leaves a lasting rearrangement of the film.", "r²SCAN, whole hole": -0.31, "r²SCAN, half a hole": -0.36, "LAK, whole hole": -0.35}, {"member": "cell 5, site 79, O 159 (In2Zn2)", "r²SCAN, whole hole": 0.29, "r²SCAN, half a hole": 0.21, "LAK, whole hole": 0.24}, {"r²SCAN, whole hole": -0.27, "r²SCAN, half a hole": -0.38, "LAK, whole hole": -0.29}, {"member": "cell 5, site 86, O 94 (In2Zn2)", "note": "Its form leaves a lasting rearrangement of the film.", "r²SCAN, whole hole": -1.44, "r²SCAN, half a hole": -1.53, "LAK, whole hole": -1.57}, {"r²SCAN, whole hole": -0.1, "r²SCAN, half a hole": -0.19, "LAK, whole hole": -0.05}, {"member": "cell 6, site 90, O 117 (InGaZn2)", "r²SCAN, whole hole": -0.36, "r²SCAN, half a hole": -0.37, "LAK, whole hole": -0.43}, {"member": "cell 6, site 94, O 96 (In3Ga)", "note": "Its form leaves a lasting rearrangement of the film.", "r²SCAN, whole hole": 0.33, "r²SCAN, half a hole": 0.29, "LAK, whole hole": 0.32}, {"member": "cell 6, site 99, O 128 (In2Zn2)", "r²SCAN, whole hole": 0.2, "r²SCAN, half a hole": 0.16, "LAK, whole hole": 0.16}, {"r²SCAN, whole hole": -0.24, "r²SCAN, half a hole": -0.37, "LAK, whole hole": -0.28}, {"r²SCAN, whole hole": 0.34, "r²SCAN, half a hole": 0.4, "LAK, whole hole": 0.25}, {"note": "Its form relaxes to another structure in HSE06.", "r²SCAN, half a hole": -0.15, "LAK, whole hole": -0.2}, {"member": "cell 7, site 76, O 117 (In2Zn2)", "note": "Its form leaves a lasting rearrangement of the film.", "r²SCAN, whole hole": -0.08, "LAK, whole hole": -0.12}]}, {"quantity": "the change from the perfect film in the mean energy of the most changed O within 4 Å at charge +2, in eV", "methods_and_checks": ["Plane-wave PAW DFT in VASP 6.6.1, with the potentials In_d, Ga_d_GW, Zn, O and H, at 450 eV, in a periodic amorphous cell of about 72 metal atoms, made self-consistent at the one k-point (¼, ¼, ¼). Each run begins with a rough one in PBEsol, which in a charged cell gives a BRMIX warning, as it starts from neutral atoms. Every run is a single point at a structure that r²SCAN relaxed in our DFT code, in a cell that a learned potential had quenched. A defect's structure is a minimum from a search about one site. It needn't be the lowest there, nor its charge the stable one. The cell has one defect for about 100 O, and a uniform background cancels any charge. Its O are matched to the perfect film's by the least movement, which also names any vacant site, and a distance from the defect is from the nearest of that site and its H. The O K edge is the absorption of X-rays by one O's 1s electron, in the dipole approximation, as the mean of three polarisations. The cell is made self-consistent, without spin, with a whole 1s electron or half of one taken from that O and from the cell, in the meta-GGA r²SCAN or LAK. With that density held, the empty levels are found at four special k-points. A line's energy is its level, plus the cost in total energy of the whole hole in the same functional, plus one constant for each method, which puts crystalline ZnO's highest peak at 537.6 eV, the median of seven published spectra, which span 1.1 eV. Lines are Gaussians, 1 eV wide at half height, and there are no vibrations or excitations of a second electron. Everything is for 528 to 548 eV. The edge is where the cross-section first reaches 0.25 Mb, the mean energy is weighted by it, and a peak is a maximum that stands out by 3% of the highest. An initial-state shift is the depth of r²SCAN's 1s level with no hole, less the mean in the perfect cell. For that, the levels of the half of the atoms that lie furthest from the defect are aligned with the perfect cell's. The O is the hydroxyl's, or at a vacancy the one within 4 Å whose level the vacancy changes most, up or down. It's compared with the O at the same site of the perfect film. A film's spectrum would be the mean over all its O. The initial-state shifts aren't corrected for the charged defect's periodic images or background. In, Ga and Zn count as bonded to O within 2.65, 2.35 and 2.5 Å, and to H within 2.45, 2.2 and 2.25, and H to O within 1.3. At three sites in r²SCAN with a whole hole, a 3×3×3 mesh in place of the four k-points changed the cross-section by 1% on average, and moved the edge and peaks by at most 0.1 eV, though a faint peak can come or go. No larger cell was tried, and no second code has repeated a spectrum. Six measured peaks of crystalline β-Ga₂O₃, In₂O₃ and Mg(OH)₂ were compared with our nearest ones. On the scale that we had fixed beforehand, from the highest peaks of ZnO and MgO, r²SCAN's with a whole hole were 1.0 eV off on average, or 30% of the peaks' spacing, which misses our bar of 15%. That matched different peaks of MgO, so after seeing the spectra we set the scale here on ZnO alone. On it the miss is 0.5 eV (15%) with a whole hole in either functional, which is no fresh test. Half a hole does as well on the oxides, but gives no separate first peak in the hydroxide. The heights weren't checked, and we found no measured spectrum of a film like these or of a defect."], "members": [{"note": "Its form lies over another that a wider search found at its site.", "r²SCAN, whole hole": 0.06, "r²SCAN, half a hole": -0.05, "LAK, whole hole": 0.06}, {"member": "cell 1, site 120, O 107 (InZn3)", "r²SCAN, whole hole": -0.08, "r²SCAN, half a hole": -0.05, "LAK, whole hole": -0.09}, {"member": "cell 1, site 154, O 96 (In2Ga)", "r²SCAN, whole hole": -0.29, "r²SCAN, half a hole": -0.39, "LAK, whole hole": -0.28}, {"member": "cell 1, site 99, O 164 (In2Zn2)", "r²SCAN, whole hole": -0.13, "r²SCAN, half a hole": -0.16, "LAK, whole hole": -0.15}, {"member": "cell 2, site 140, O 87 (In2GaZn)", "note": "Its form leaves a lasting rearrangement of the film. Its form lies over another that a wider search found at its site.", "r²SCAN, whole hole": -0.06, "LAK, whole hole": -0.07}, {"note": "Its form leaves a lasting rearrangement of the film.", "r²SCAN, whole hole": -0.06, "r²SCAN, half a hole": -0.09, "LAK, whole hole": -0.06}, {"note": "Its form leaves a lasting rearrangement of the film.", "r²SCAN, whole hole": 0.05, "r²SCAN, half a hole": -0.01, "LAK, whole hole": 0.07}, {"r²SCAN, whole hole": 0.02, "r²SCAN, half a hole": 0.0, "LAK, whole hole": -0.01}, {"note": "Its form leaves a lasting rearrangement of the film.", "r²SCAN, whole hole": 0.15, "r²SCAN, half a hole": 0.18, "LAK, whole hole": 0.12}, {"r²SCAN, whole hole": 0.05, "r²SCAN, half a hole": -0.02, "LAK, whole hole": 0.04}, {"member": "cell 3, site 135, O 124 (In3)", "r²SCAN, whole hole": 0.12, "r²SCAN, half a hole": -0.05, "LAK, whole hole": 0.05}, {"member": "cell 3, site 78, O 106 (InGaZn2)", "r²SCAN, whole hole": 0.02, "r²SCAN, half a hole": 0.02, "LAK, whole hole": 0.01}, {"member": "cell 3, site 82, O 80 (In2Ga)", "r²SCAN, whole hole": -0.16, "LAK, whole hole": -0.19}, {"r²SCAN, whole hole": -0.28, "r²SCAN, half a hole": -0.3, "LAK, whole hole": -0.28}, {"note": "Its form leaves a lasting rearrangement of the film.", "r²SCAN, whole hole": 0.34, "r²SCAN, half a hole": 0.43, "LAK, whole hole": 0.35}, {"member": "cell 4, site 155, O 124 (In3Zn)", "r²SCAN, whole hole": -0.3, "r²SCAN, half a hole": -0.3, "LAK, whole hole": -0.29}, {"member": "cell 4, site 73, O 87 (In2Zn)", "note": "Its form leaves a lasting rearrangement of the film.", "r²SCAN, whole hole": 0.25, "r²SCAN, half a hole": 0.15, "LAK, whole hole": 0.21}, {"note": "Its form leaves a lasting rearrangement of the film.", "r²SCAN, half a hole": 0.2, "LAK, whole hole": 0.2}, {"member": "cell 5, site 79, O 159 (In2Zn2)", "r²SCAN, whole hole": 0.08, "r²SCAN, half a hole": 0.04, "LAK, whole hole": 0.04}, {"r²SCAN, whole hole": -0.28, "r²SCAN, half a hole": -0.42, "LAK, whole hole": -0.28}, {"member": "cell 5, site 86, O 94 (In2Zn2)", "note": "Its form leaves a lasting rearrangement of the film.", "r²SCAN, half a hole": 0.06}, {"r²SCAN, whole hole": -0.9, "r²SCAN, half a hole": -0.85, "LAK, whole hole": -0.9}, {"member": "cell 6, site 90, O 117 (InGaZn2)", "r²SCAN, whole hole": 0.61, "r²SCAN, half a hole": 0.58, "LAK, whole hole": 0.6}, {"member": "cell 6, site 94, O 96 (In3Ga)", "note": "Its form leaves a lasting rearrangement of the film.", "r²SCAN, whole hole": -0.48, "r²SCAN, half a hole": -0.46, "LAK, whole hole": -0.52}, {"member": "cell 6, site 99, O 128 (In2Zn2)", "r²SCAN, half a hole": -0.12, "LAK, whole hole": -0.19}, {"r²SCAN, half a hole": -0.25}, {"r²SCAN, whole hole": -0.19}, {"note": "Its form relaxes to another structure in HSE06.", "r²SCAN, whole hole": -0.38, "r²SCAN, half a hole": -0.43, "LAK, whole hole": -0.42}, {"member": "cell 7, site 76, O 117 (In2Zn2)", "note": "Its form leaves a lasting rearrangement of the film.", "r²SCAN, whole hole": -0.12, "LAK, whole hole": -0.13}]}]}